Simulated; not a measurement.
{"formula": "V4C2PS", "space_group": "P-6m2", "property": "magnetic moments under pressure", "method": {"name": "r²SCAN, from cells of slightly less and more volume with the shape and atoms relaxed, at 0 K", "program": "dft", "known_error": "In our tests of r²SCAN on three strongly magnetic metals, the net moment's fall with pressure was within 12% of the measured one in two of them, but three times too small in YFe₂, and in 29 crystals whose d ln m/d ln V was 1 or more, another meta-GGA found no magnetic order in half, and typically differed by a factor of two in the rest."}, "caution": "The crystal's structure or ground state is in some doubt; see the notes after the results.", "structure": {"cell": {"a": 3.092, "c": 10.736}, "sites": [["V", "2g", 0, 0, 0.3449], ["V", "2h", "1/3", "2/3", 0.1525], ["C", "2i", "2/3", "1/3", 0.2507], ["P", "1a", 0, 0, 0], ["S", "1d", "1/3", "2/3", 0.5]], "relaxed_in": "r²SCAN", "starting_structure": "a calculated one from the Open Quantum Materials Database"}, "values": {"log_moment_slope_with_log_volume": null, "hydrostatic_bulk_modulus_GPa": 220}, "ground_state": {"method": "r²SCAN", "program": "dft", "energy_above_hull_meV_per_atom": 65, "magnetic_order": "ferromagnetic", "kind_of_order_is_decided_in_this_method": false}, "notes_on_the_results": {"notes": ["With 2% less and more volume (steps of 0.02 in ln V), and the shape and atoms relaxed, in the same magnetic order, the pressure changes by +4.58 and −4.20 GPa, which is a bulk modulus of 220 GPa. Each 1% of volume changes a by 0.34% and c by 0.32%.", "The moments are too weak for a slope, at 0.036 μB per atom. From the squeezed cell to the stretched one, the integral of the spin density's size is 0.000, 0.036 and 0.066 μB per atom.", "The remaining notes are on the crystal's structure and ground state.", "DFT often gives a metal weak moments that the real one lacks, so this one's may not be real."]}, "run_times": {"this_property": ["r²SCAN relaxation in a fixed cell, 10 runs (8 atoms, 1,280 k-points, spin-polarised): from 18 s (3 steps) to 52 s (4 steps) on 16 vCPUs (Intel Xeon), summing to 6.4 min."]}}